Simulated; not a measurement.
{"formula": "Ti4MnPd3", "space_group": "P4/mmm", "property": "orbital make-up of the electronic states", "method": {"name": "r²SCAN, with Löwdin's projections of the states", "program": "our DFT code", "known_error": "In our tests on 61 crystals, our DFT code and VASP agreed within 0.05 eV on a centre and 1 point on a share nine times in ten, but another choice of orbitals often changes a share by 10 to 60% of itself, and typically moves a centre by 0.1 eV, or by 0.3 for an early metal's d and 0.7 for a metal's p."}, "notes": ["Our DFT code projects the states on free atoms' orbitals, made orthogonal by Löwdin's method, and our own script averages over energy, so counts and shares are approximate.", "A shell's centre is the mean energy of the middle 80% of its filled states, over all its element's atoms, and its marks are the means around their 10% and 90% points. Its count includes its share of the bonds, so a formally empty shell has one too.", "Energies are from the Fermi level, and states are counted down to −12 eV, or −17 for Ti 3d. A shell may have gaps between its marks, so its centre is a mean and needn't be a level. Weight in a distant band can pull a mark far out, and the centre too.", "Densities of states are of both spins, and are converged to about 5%, except beside narrow peaks and in dips. Those at the Fermi level are averaged over about 0.1 eV, so beside a steep edge they take in its tail.", "The rest of the states lies in shells that aren't named, such as most elements' outer s, or in no orbital, as between the atoms. Most metals' empty p shells aren't projected on, so their neighbours' counts and shares take in part of that weight.", "The remaining notes are on the crystal's structure and ground state.", "r²SCAN can give a metal moments that are too large, or that the real one lacks, and can choose the wrong order."], "caution": "The crystal's structure or ground state is in some doubt; see the notes after the results.", "structure": {"cell": {"a": 2.933, "c": 13.895}, "sites": [["Ti", "2g", 0, 0, 0.1037], ["Ti", "2g", 0, 0, 0.367], ["Mn", "1c", 0.5, 0.5, 0], ["Pd", "1d", 0.5, 0.5, 0.5], ["Pd", "2h", 0.5, 0.5, 0.2309]], "relaxed_in": "r²SCAN", "starting_structure": "a calculated one from the Alexandria database"}, "values": {"filled_shells": {"Ti 3d": {"electrons_per_atom": 2.8, "centre_eV": -2.02, "lower_mark_eV": -4.6, "upper_mark_eV": -0.3}, "Mn 3d": {"electrons_per_atom": 6.0, "centre_eV": -1.75, "lower_mark_eV": -3.1, "upper_mark_eV": -0.8}, "Pd 4d": {"electrons_per_atom": 9.2, "centre_eV": -3.9, "lower_mark_eV": -5.0, "upper_mark_eV": -2.4}}, "states_at_the_fermi_level_per_eV_per_atom": 0.73, "mean_states_per_eV_per_atom_in_ranges_from_the_fermi_level": {"−1.5 to 0 eV": 0.85, "−0.3 to 0 eV": 0.76, "0 to 0.3 eV": 0.8, "0 to 1.5 eV": 1.14}, "shares_at_the_fermi_level_percent": {"Ti 3d": 67, "Pd 4d": 14, "Mn 3d": 4, "the rest": 15}, "states_at_the_fermi_level_per_eV_per_atom_of_its_element": {"Ti 3d": 0.98, "Mn 3d": 0.23, "Pd 4d": 0.28}}, "ground_state": {"method": "r²SCAN", "program": "our DFT code", "energy_above_hull_meV_per_atom": 13, "magnetic_order": "antiferromagnetic", "kind_of_order_is_decided_in_this_method": false}, "notes_on_the_results": {"notes": ["Within 1.5 eV of the Fermi level the density of states, per eV and atom and averaged over about 0.1 eV, is highest (1.73) at the upper end of that range. Within 1.5 eV of the Fermi level it is lowest (0.56) at −0.45 eV.", "The remaining notes are on the crystal's structure and ground state.", "The magnetic order is undecided, since the lowest states are too close to rank with confidence."]}, "run_times": {"this_property": ["Our DFT code, r²SCAN single point with density of states (16 atoms, 432 k-points, 1,452-point k-mesh for the density of states, spin-polarised): 66 s on 16 vCPUs (AMD EPYC)."]}}